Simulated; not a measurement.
{"formula": "Hg2P2Se6", "space_group": "C2/c", "property": "point defect", "of": {"defect": "S on Se's site", "site": ["Se", "8f", 0.1188, 0.4186, 0.1227]}, "method": {"name": "r²SCAN+rVV10 supercell at one k-point, searched from several starting structures in PBEsol, corrected for its size, and set against HSE06's band edges", "program": "VASP 6.6.1, with our DFT code for the band edges and the permittivity, and pydefect 0.10.1 for the correction"}, "notes": ["Charges from +2 to −2 were calculated, in a supercell of 60 atoms whose images lie 11.4 Å apart. There, at one mean-value k-point, away from Γ, VASP relaxed 18 defect structures with PBEsol, and then, with r²SCAN+rVV10, the best at each charge that the defect held. A relaxation stops, often at its first step in the second functional, once it is predicted to gain under 4 meV more in the first or 8 meV in the second, and that gain is counted. One that runs out of steps may have up to 50 meV left. The size correction (after Kumagai and Oba) uses a static permittivity taken as 7.7 to 17.9 by axis. In our DFT code's perturbation theory with r²SCAN a polar vibration is too near zero in frequency to fix the permittivity, and that vibration is taken as real and very soft. Of three sites it is on the one that is lowest at a charge of 0, by 0.01 and 0.03 eV in PBEsol. Its other charges were started only there, and on another site its levels may differ.", "The remaining notes are on the crystal's structure and ground state.", "The gap in r²SCAN+rVV10 is typically 20 to 30% too narrow, by our tests."], "caution": "Some of these results are doubtful; see the notes after them.", "values": {"host_band_gap_eV": 1.9, "stable_charges": [0], "transition_levels": [], "formation_energy_with_fermi_level_at_valence_band_top_eV": {"0": 0.06, "-1": 2.6, "-2": 3.93}, "formation_energy_with_fermi_level_in_mid_gap_eV": 0.06, "growth_for_these_energies": {"favours_the_defect": "most", "chemical_potentials_from_elements_at_0_K_eV": {"S": -0.2, "Se": 0.0}, "in_equilibrium_with": ["solid HgPSe₂S from OQMD"]}}, "structure": {"cell": {"a": 6.572, "b": 11.445, "c": 13.691, "beta": 98.28}, "sites": [["Hg", "8f", 0.1765, 0.0918, 0.4393], ["P", "8f", 0.206, 0.2339, 0.9168], ["Se", "8f", 0.1188, 0.4186, 0.1227], ["Se", "8f", 0.1279, 0.1996, 0.6124], ["Se", "8f", 0.2142, 0.1096, 0.1583]], "relaxed_in": "r²SCAN+rVV10", "starting_structure": "a measured one from the Crystallography Open Database"}, "ground_state": {"method": "r²SCAN+rVV10", "program": "our DFT code", "energy_above_hull_meV_per_atom": 0, "magnetic_order": "none"}, "notes_on_the_results": {"notes": ["Aligned by the mean electrostatic potential, HSE06's valence-band top lies 0.25 eV below r²SCAN+rVV10's, and its conduction-band bottom 0.24 eV above r²SCAN+rVV10's, whose gap is 1.40 eV with the supercell's settings. These values leave out spin–orbit coupling, which narrows the ground state's gap by 0.04 eV. Unless it is said below, a deep level stays put while those edges move, so its depth changes by that edge's shift.", "The defect is neutral at every Fermi level, with no level in the gap. No negative state was found to be stable in the gap (though the crossing (0/−2) lies only 0.04 eV inside the conduction band).", "At a charge of 0, it has 1 P at 2.02 Å and 1 Hg at 2.52 Å, where Se had 1 P at 2.20 Å and 1 Hg at 2.60 Å.", "At a charge of −2 it or the atoms near it can rearrange, but the best such structure that was found misses being stable by 0.08 eV where it comes nearest: it has 1 P at 2.12 Å and 1 Hg at 2.45 Å, where Se had 1 P at 2.20 Å and 1 Hg at 2.60 Å, and lies 0.6 Å off the site, and one Se atom has moved 0.8 Å away from the defect's site.", "At a charge of −1, where it isn't stable, the last carriers may be the band's own, which only so small a cell holds near the defect. An electron that might trap itself beside it wasn't sought. Only the nearest neighbours are listed, so longer bonds may be left out."], "on_the_method": {"known_error": "This sort of defect wasn't checked systematically, but donors' levels deeper than 0.1 eV were 0.4 eV from measured ones on average, and anion vacancies' 0.6 eV; formation energies were 0.5 eV off for Schottky and Frenkel pairs, nearly all in halides, and a like calculation of neutral oxygen vacancies was 0.8 eV off."}}, "run_times": {"this_property": ["Our DFT code, r²SCAN single point (20 atoms, 24 k-points): 17 s on 4 vCPUs (AMD EPYC).", "Our DFT code, r²SCAN single point (20 atoms, 105 k-points): 13 s on 16 vCPUs (AMD EPYC).", "Our DFT code, r²SCAN single point with band energies, 3 runs (20 atoms): from 7 s (45 k-points, bands at 4 k-points) to 27 s (24 k-points, bands at 67 k-points) on 16 vCPUs, summing to 53 s.", "Our DFT code, r²SCAN single point with band energies, 2 runs (20 atoms, 24 k-points): 19 s (bands at 5 k-points) and 24 s (bands at 8 k-points) on 4 vCPUs (AMD EPYC).", "Our DFT code, HSE06 single point with band energies (20 atoms, 30 k-points, bands at 4 k-points): 3.0 min on 32 vCPUs (Intel Xeon).", "Our DFT code, r²SCAN DFPT Γ-point phonons, permittivity and Born charges with their ground state (20 atoms, 50 k-points, further k-points of its own for the field's response): 1.8 min on 16 vCPUs (AMD EPYC).", "pydefect, finite-size charge corrections, 16 runs: 2 to 3 s each on 4 vCPUs, summing to 37 s.", "Its runs, timed or not, include those on the perfect crystal, and any on an element, but not those behind its hull of competing phases."]}}